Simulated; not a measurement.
{"formula": "BaGe6N8", "space_group": "Imm2", "property": "second-order optical susceptibility", "method": {"name": "r²SCAN perturbation theory to third order, for the electrons at low frequency with the ions held", "program": "The DFT code, with our own scripts for the figures over directions", "known_error": "In our tests on 17 crystals with gaps over 1.5 eV in r²SCAN, a main entry was typically 15% from the one measured with infrared light and at worst 3 times it, in NaNO₂, and small entries were far rougher."}, "notes": ["The response has local fields but no excitons, and keeps r²SCAN's own gap, which is about 3.6 eV on its k-mesh, though a mesh can miss the band edges.", "d is half of χ⁽²⁾, in Voigt's notation with x, y and z along a, b and c. Symmetry, and Kleinman's at low frequency, gives the entries that aren't listed, and all change sign in the inverted crystal.", "A powder's d is Kurtz and Perry's root mean square over orientations, which ignores phase matching. The largest d is a size, without its sign.", "Miller's ratio is the powder's d over the cube of the mean linear susceptibility.", "The remaining notes are on the crystal's structure and ground state.", "The gap in r²SCAN is typically 20 to 30% too narrow, by our tests."], "values": {"powder_d_pm_per_V": 3.96, "largest_d_with_pump_and_harmonic_polarised_alike_pm_per_V": 8.92, "light_polarised_for_that_d": "along c", "d_pm_per_V": {"d33": -8.92, "d32": 3.54, "d31": 1.48}, "refractive_indices_for_light_polarised": {"along a": 2.234, "along b": 2.299, "along c": 2.258}, "miller_ratio_pm_per_V": 0.056}, "structure": {"cell": {"a": 8.325, "b": 9.773, "c": 5.105}, "sites": [["Ba", "2a", 0, 0, 0], ["Ge", "4d", 0, 0.3748, 0.4695], ["Ge", "8e", 0.2038, 0.3406, 0.9787], ["N", "4c", 0.2018, 0, 0.5572], ["N", "4d", 0, 0.3113, 0.1279], ["N", "8e", 0.185, 0.3061, 0.622]], "relaxed_in": "r²SCAN", "starting_structure": "a guess, made by putting other elements into another crystal's structure, and relaxing or resizing it with learned potentials"}, "ground_state": {"method": "r²SCAN", "program": "dft", "energy_above_hull_meV_per_atom": 0, "magnetic_order": "none"}, "run_times": {"this_property": ["r²SCAN DFPT Raman tensors and χ⁽²⁾ with their ground state (15 atoms, 3×3×3 k-mesh, 6×6×6 k-mesh for the density and further k-points of its own for the field's response): 1.9 min on 16 vCPUs (AMD EPYC)."]}}